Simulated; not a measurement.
{"formula": "Ca5Ag3", "space_group": "I4/mcm", "property": "phonon-limited electrical resistivity", "method": {"name": "An attempt at harmonic phonons and their coupling to the electrons by linear response in r²SCAN, without spin–orbit coupling", "program": "dft", "known_error": "In our tests, several metals that have been made had an imaginary phonon in PBEsol, and of the 48 that didn't, three had one in r²SCAN."}, "values": {"resistivity_300K_microohm_cm": null}, "structure": {"cell": {"a": 7.951, "c": 14.966}, "sites": [["Ca", "4c", 0, 0, 0], ["Ca", "16l", 0.1692, 0.6692, 0.1451], ["Ag", "4a", 0, 0, 0.25], ["Ag", "8h", 0.3752, 0.8752, 0]], "relaxed_in": "r²SCAN", "starting_structure": "a measured one from the Crystallography Open Database"}, "ground_state": {"method": "r²SCAN", "program": "dft", "energy_above_hull_meV_per_atom": 0, "magnetic_order": "none"}, "notes_on_the_results": {"notes": ["No value is given. In r²SCAN it has an imaginary harmonic phonon, of 1.7i meV at q = (0, 0, 1) in the reciprocal axes of the cell that is given, which is small enough to be an error of the meshes or the functional. In that phonon, Ca has 79% of the atoms' mean square displacement and Ag 21%. That displacement is 67% along c and 33% in the plane of a and b. Of the mean square motion between Ca and its nearest neighbours (Ag), 3% is along the bonds and the rest across them. There were 2 runs, in which the phonons' mesh, the k-points and the Fermi surface's mesh stood for supercells of the following widths. At 11, 34 and 90 Å, a calculated phonon was imaginary, at 1.8i meV. At 11, 45 and 90 Å, a calculated phonon was imaginary, at 1.7i meV."]}, "run_times": {"this_property": ["r²SCAN single point, 2 runs (16 atoms): 10 s (3×3×3 k-mesh) and 30 s (200 k-points) on 4 vCPUs (AMD EPYC).", "r²SCAN relaxation (16 atoms, 5×5×5 k-mesh, 2 steps): 11 s on 16 vCPUs (AMD EPYC).", "r²SCAN DFPT electron–phonon coupling with its ground state, Boltzmann resistivity and Eliashberg equations, stopped early after an imaginary phonon, 2 runs (16 atoms, 4-point q-mesh): 39 min (108 k-points) and 70 min (256 k-points) on 60 vCPUs (AMD EPYC).", "Together these used 109 vCPU-hours."]}}